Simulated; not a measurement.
{"formula": "Nb2V3Mn", "space_group": "R-3m", "property": "plasma frequency and Fermi velocity", "method": {"name": "r²SCAN", "program": "The DFT code and BoltzTraP2 26.3.1", "known_error": "In our tests on 28 metals, its plasma frequencies missed the measured ones by 13% in the median and were mostly too high, most of all in the magnets Fe and FeSn, at 1.7 and 2.6 times the measured."}, "notes": ["BoltzTraP2 interpolated the bands from 322 irreducible k-points. The sums over the Fermi surface are at 300 K, without spin–orbit coupling. The plasma frequency is Drude's, unscreened. All electrons are taken to have one mean free path λ, which isn't calculated. Correlations that make electrons heavier are left out.", "These are the figures of the magnetic order that is given, and can change much with that order."], "caution": "The crystal's structure or ground state is in some doubt; see the notes after the results.", "values": {"plasma_frequency_eV": 3.49, "rms_fermi_velocity_1e5_m_per_s": 4.01, "resistivity_times_mean_free_path_1e-16_ohm_m2": 17.2, "lowest_plasma_frequency_eV": 3.3, "highest_plasma_frequency_eV": 3.85, "resistivity_times_mean_free_path_along_best_axis_1e-16_ohm_m2": 14.3, "resistivity_times_mean_free_path_along_worst_axis_1e-16_ohm_m2": 19.1}, "structure": {"cell": {"a": 5.044, "c": 11.937}, "sites": [["Nb", "6c", 0, 0, 0.3745], ["V", "9d", 0.5, 0, 0.5], ["Mn", "3a", 0, 0, 0]], "relaxed_in": "r²SCAN", "starting_structure": "a calculated one from the Alexandria database"}, "ground_state": {"method": "r²SCAN", "program": "dft", "energy_above_hull_meV_per_atom": 0, "magnetic_order": "antiferromagnetic", "kind_of_order_is_decided_in_this_method": false}, "notes_on_the_results": {"notes": ["The plasma frequency is 3.30 eV in the ab plane and 3.85 along c, with a root mean square of 3.49. On their own k-mesh, these sums have 0.42 states per eV and atom at the Fermi level.", "The resistivity times λ is 19.1 × 10⁻¹⁶ Ω m² in the ab plane and 14.3 along c, with a harmonic mean of 17.2.", "The remaining notes are on the crystal's structure and ground state.", "The magnetic order is undecided, since the lowest states are too close to rank with confidence. DFT often gives a metal weak moments that the real one lacks, so this one's may not be real."]}, "run_times": {"this_property": ["r²SCAN single point with band energies, 3 runs (12 atoms, 500 k-points, spin-polarised): from 42 s (bands at 141 k-points) to 58 s (bands at 320 k-points) on 16 vCPUs (AMD EPYC), summing to 2.6 min.", "BoltzTraP2, band interpolation and Boltzmann transport, 2 runs (12 atoms, 18 bands): 7 s (141 irreducible k-points) and 7 s (322 irreducible k-points) on 4 vCPUs (Intel Xeon).", "Together these used 42 vCPU-minutes."]}}